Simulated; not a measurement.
{"material": "amorphous Hf₀.₆Si₀.₄O₂ on GaP", "family": "amorphous insulators on silicon, germanium and other cubic channels", "design": {"channel": "GaP", "host": "Hf", "guest": "Si", "share": 0.4, "nitrogen": 0}, "what": "one periodic stack of amorphous Hf₀.₆Si₀.₄O₂ and GaP(001), with two interfaces", "formula": "Ga48Hf24O92P40Si16", "method": "A stack is periodic, with two abrupt interfaces on GaP(001), and has no native oxide, interlayer, hydrogen or fixed charge. Both of the channel's faces end in Ga. The insulator has just enough extra anions to take the electrons of the faces' cut bonds. The insulator was melted and quenched between the faces by the learned potential PET-MAD, with every mass set to 25 u, under restraints that keep the channel whole, its back bonds free of anions, the anions apart and the film unpolarised. Then r²SCAN relaxed it for up to about eight steps at one k-point, with the channel's inner planes held, and lined up the two sides by the potentials at their atoms. The insulator's edges are medians over 6 cells of the glass alone, which PET-MAD quenched and r²SCAN relaxed. They are from PBE0 with 1/ε∞ of exact exchange, in one snapshot of PET-MAD's zero-point and 300 K vibrations. The channel's edges are HSE06's at r²SCAN's lattice, with the valence edge raised as spin–orbit coupling raises r²SCAN's. The code is our DFT code, but for the channel's lattice and spin–orbit shift and the glass's ε∞, which are VASP's.", "check_against_measurements": {"summary": "This method failed its check, against internal photoemission from one group on 12 channels and photoemission from seven groups on silicon. Between channels, a change in the insulator's conduction edge over the channel's valence edge was 0.68 eV off (root mean square), where 0.5 was allowed and predicting no change gives 0.70. A change of insulator was 0.69 eV off for electrons, against 0.64, and 0.87 for holes, against 0.92. Without silica, both were about twice as far off as predicting no change. Against internal photoemission, the conduction edges of insulators other than silica lay 0.5 eV too low on silicon, on average, and 0.5 eV too high on germanium. Barriers for holes were 0.7 eV too high on average, and Al₂O₃'s and HfO₂'s on silicon 0.9 to 2.3 eV too high. Nine of the alloy channels weren't compared, SiGe among them. The channel's gap, which the barrier for electrons subtracts, is unchecked, as are the density, the permittivity and the bonds.", "properties": {}}, "caveats": ["The potential feels no long-range field, and it sets where the ions near the interface end up, and so the interface's dipole. Melting eight pairs again in r²SCAN moved their mean barriers by up to 0.7 eV, and the standard errors leave that out.", "A stack has a gap if r²SCAN gives it over 0.3 eV at its one k-point. The others are averaged in, and the mean is unsound if they are the majority.", "By our own rule, a cell is partly crystallised if its cations' strongest Bragg peak is over half a perfect crystal's. Glassy ones have 0.15 to 0.4 of it, and some lie between.", "The hybrid's gaps of these glasses can miss those of real films by about 2 eV either way. Silica's is 9.9 eV against a measured 8.9 (Afanas'ev and Stesmans, 2000)."], "this_stack": {"electron_barrier_ev": 1.889, "hole_barrier_ev": 3.251, "r2scan_gap_at_one_k_point_ev": 2.077}, "mean_of_all_stacks": {"electron_barrier_ev": 2.236, "hole_barrier_ev": 2.903, "percent_with_a_gap": 100.0}, "partly_crystallised": false, "strongest_bragg_peak_of_the_cations": 0.212, "mean_atom_of_the_channel_faces": {"bonds_to_insulator_anions": 2.0, "bonds_to_insulator_cations": 0.0, "bonds_along_the_face": 0.0, "share_with_under_four_bonds": 0.0}, "largest_force_left_ev_angstrom": 0.039, "quench_ps": 13.8, "structure_from_learned_potential": {"lattice_angstrom": [[10.9, 0.0, 0.0], [0.0, 10.9, 0.0], [0.0, 0.0, 31.593]], "sites_fractional": [["Ga", 0.0154, 0.0222, 0.4344], ["Ga", 0.2374, 0.2215, 0.4349], ["Ga", 0.9841, 0.4983, 0.4302], ["Ga", 0.2601, 0.7757, 0.4206], ["Ga", 0.4962, 0.995, 0.4269], ["Ga", 0.7576, 0.2643, 0.4311], ["Ga", 0.509, 0.5238, 0.4359], ["Ga", 0.7292, 0.7295, 0.4382], ["P", 0.1318, 0.3791, 0.3934], ["P", 0.374, 0.1272, 0.3871], ["P", 0.1156, 0.8861, 0.3855], ["P", 0.377, 0.6262, 0.3877], ["P", 0.6155, 0.3785, 0.3915], ["P", 0.8726, 0.1264, 0.3902], ["P", 0.6311, 0.8694, 0.3902], ["P", 0.8706, 0.634, 0.3898], ["Ga", 0.0017, 0.2538, 0.3477], ["Ga", 0.2504, 0.0027, 0.344], ["Ga", 0.9979, 0.7516, 0.3449], ["Ga", 0.2498, 0.4989, 0.3462], ["Ga", 0.4994, 0.2526, 0.3457], ["Ga", 0.7518, 0.9996, 0.3466], ["Ga", 0.5037, 0.7515, 0.3451], ["Ga", 0.7479, 0.5001, 0.3468], ["P", 0.125, 0.125, 0.3019], ["P", 0.375, 0.375, 0.3019], ["P", 0.125, 0.625, 0.3019], ["P", 0.375, 0.875, 0.3019], ["P", 0.625, 0.125, 0.3019], ["P", 0.875, 0.375, 0.3019], ["P", 0.625, 0.625, 0.3019], ["P", 0.875, 0.875, 0.3019], ["Ga", 0.0, 0.0, 0.2588], ["Ga", 0.25, 0.25, 0.2588], ["Ga", 0.0, 0.5, 0.2588], ["Ga", 0.25, 0.75, 0.2588], ["Ga", 0.5, 0.0, 0.2588], ["Ga", 0.75, 0.25, 0.2588], ["Ga", 0.5, 0.5, 0.2588], ["Ga", 0.75, 0.75, 0.2588], ["P", 0.125, 0.375, 0.2156], ["P", 0.375, 0.125, 0.2156], ["P", 0.125, 0.875, 0.2156], ["P", 0.375, 0.625, 0.2156], ["P", 0.625, 0.375, 0.2156], ["P", 0.875, 0.125, 0.2156], ["P", 0.625, 0.875, 0.2156], ["P", 0.875, 0.625, 0.2156], ["Ga", 0.0, 0.25, 0.1725], ["Ga", 0.25, 0.0, 0.1725], ["Ga", 0.0, 0.75, 0.1725], ["Ga", 0.25, 0.5, 0.1725], ["Ga", 0.5, 0.25, 0.1725], ["Ga", 0.75, 0.0, 0.1725], ["Ga", 0.5, 0.75, 0.1725], ["Ga", 0.75, 0.5, 0.1725], ["P", 0.125, 0.125, 0.1294], ["P", 0.375, 0.375, 0.1294], ["P", 0.125, 0.625, 0.1294], ["P", 0.375, 0.875, 0.1294], ["P", 0.625, 0.125, 0.1294], ["P", 0.875, 0.375, 0.1294], ["P", 0.625, 0.625, 0.1294], ["P", 0.875, 0.875, 0.1294], ["Ga", 0.0023, 0.0001, 0.0884], ["Ga", 0.2534, 0.2488, 0.086], ["Ga", 0.0089, 0.4948, 0.0833], ["Ga", 0.2571, 0.7364, 0.0859], ["Ga", 0.5004, 0.9989, 0.0881], ["Ga", 0.7553, 0.2469, 0.0872], ["Ga", 0.5029, 0.501, 0.085], ["Ga", 0.7514, 0.7445, 0.0867], ["P", 0.1449, 0.3674, 0.0364], ["P", 0.3765, 0.1187, 0.0442], ["P", 0.1256, 0.8669, 0.0494], ["P", 0.3809, 0.6181, 0.0374], ["P", 0.627, 0.3657, 0.0454], ["P", 0.8931, 0.1333, 0.0443], ["P", 0.6193, 0.871, 0.0459], ["P", 0.8768, 0.6213, 0.0429], ["Ga", 0.051, 0.2121, 0.9955], ["Ga", 0.245, 0.9872, 0.0065], ["Ga", 0.983, 0.773, 0.0058], ["Ga", 0.3021, 0.4547, 0.9896], ["Ga", 0.5079, 0.2381, 0.0024], ["Ga", 0.7526, 0.0055, 0.0146], ["Ga", 0.4741, 0.7804, 0.998], ["Ga", 0.7632, 0.477, 0.0036], ["O", 0.0617, 0.2466, 0.9368], ["O", 0.649, 0.1219, 0.9836], ["Hf", 0.3711, 0.9622, 0.9109], ["O", 0.9312, 0.9836, 0.7745], ["Hf", 0.8515, 0.898, 0.5265], ["Hf", 0.6826, 0.1126, 0.9224], ["O", 0.5639, 0.209, 0.6856], ["O", 0.0621, 0.7309, 0.9582], ["O", 0.1433, 0.1684, 0.657], ["O", 0.1924, 0.4691, 0.512], ["Hf", 0.3681, 0.1647, 0.5506], ["Si", 0.9462, 0.4883, 0.8481], ["O", 0.2266, 0.7997, 0.7013], ["Hf", 0.3724, 0.2638, 0.8936], ["Si", 0.4801, 0.1805, 0.7986], ["O", 0.6191, 0.1886, 0.8189], ["Hf", 0.3902, 0.8151, 0.6652], ["O", 0.1178, 0.0595, 0.9769], ["O", 0.4699, 0.2725, 0.7572], ["Hf", 0.4943, 0.8618, 0.8019], ["O", 0.7082, 0.2921, 0.9084], ["O", 0.9765, 0.5563, 0.4883], ["Si", 0.648, 0.1343, 0.5077], ["O", 0.4971, 0.687, 0.6873], ["Si", 0.0534, 0.0509, 0.7916], ["O", 0.8638, 0.3581, 0.8488], ["O", 0.68, 0.5379, 0.6516], ["O", 0.3368, 0.3585, 0.5566], ["O", 0.5443, 0.1766, 0.5411], ["Hf", 0.6334, 0.6766, 0.5357], ["Hf", 0.1371, 0.375, 0.5695], ["O", 0.6765, 0.5653, 0.7271], ["O", 0.0884, 0.5603, 0.5801], ["O", 0.8562, 0.5958, 0.835], ["O", 0.8205, 0.8709, 0.6744], ["O", 0.633, 0.4703, 0.8079], ["O", 0.9026, 0.9435, 0.5925], ["Si", 0.1924, 0.3018, 0.6737], ["Hf", 0.1962, 0.5353, 0.888], ["O", 0.367, 0.9047, 0.9741], ["O", 0.7311, 0.0853, 0.7149], ["O", 0.342, 0.8219, 0.7746], ["Hf", 0.5074, 0.5637, 0.8464], ["O", 0.1669, 0.9854, 0.7638], ["Hf", 0.0734, 0.0682, 0.9066], ["O", 0.9755, 0.5422, 0.672], ["O", 0.5887, 0.0852, 0.4639], ["O", 0.4459, 0.8896, 0.8605], ["O", 0.8798, 0.1292, 0.9133], ["O", 0.9682, 0.3487, 0.5511], ["O", 0.4743, 0.0435, 0.7784], ["O", 0.9601, 0.8862, 0.9068], ["O", 0.7265, 0.1067, 0.632], ["O", 0.7689, 0.7674, 0.4938], ["O", 0.8712, 0.3829, 0.448], ["Si", 0.0324, 0.8706, 0.5965], ["Si", 0.651, 0.6591, 0.9359], ["Hf", 0.8476, 0.4125, 0.5118], ["O", 0.8588, 0.8941, 0.982], ["O", 0.0639, 0.4686, 0.8167], ["O", 0.4083, 0.8292, 0.6033], ["Si", 0.5785, 0.566, 0.6875], ["O", 0.5631, 0.9215, 0.6637], ["Hf", 0.5477, 0.0214, 0.7157], ["O", 0.9976, 0.4779, 0.8964], ["O", 0.3174, 0.012, 0.5251], ["O", 0.6209, 0.6042, 0.8902], ["O", 0.3189, 0.2682, 0.485], ["O", 0.2569, 0.5444, 0.9449], ["O", 0.3329, 0.2753, 0.6878], ["Hf", 0.9021, 0.321, 0.9185], ["O", 0.4964, 0.6144, 0.5752], ["O", 0.0305, 0.8032, 0.5488], ["Si", 0.8293, 0.8584, 0.9316], ["O", 0.5105, 0.8007, 0.5148], ["O", 0.1621, 0.1909, 0.5734], ["O", 0.1416, 0.9664, 0.6075], ["O", 0.3791, 0.1985, 0.8335], ["O", 0.7315, 0.2559, 0.4922], ["Hf", 0.1097, 0.6472, 0.5205], ["O", 0.6508, 0.555, 0.9713], ["Si", 0.7179, 0.1819, 0.675], ["O", 0.8426, 0.7407, 0.7572], ["Si", 0.0817, 0.7904, 0.9123], ["O", 0.0384, 0.1956, 0.779], ["O", 0.1256, 0.3616, 0.7142], ["O", 0.7193, 0.9375, 0.9129], ["Si", 0.4639, 0.3073, 0.7071], ["O", 0.738, 0.5233, 0.5385], ["O", 0.4273, 0.4887, 0.4852], ["Hf", 0.7484, 0.6127, 0.7845], ["O", 0.4027, 0.3233, 0.9649], ["O", 0.1739, 0.4001, 0.6346], ["O", 0.044, 0.7659, 0.6314], ["O", 0.1001, 0.6934, 0.8762], ["O", 0.2629, 0.1109, 0.9062], ["O", 0.2782, 0.7044, 0.5497], ["Si", 0.3771, 0.689, 0.5885], ["O", 0.87, 0.4534, 0.7536], ["Hf", 0.0269, 0.3665, 0.7657], ["Si", 0.1956, 0.1028, 0.6138], ["O", 0.4997, 0.1052, 0.9118], ["O", 0.4917, 0.447, 0.6968], ["O", 0.7143, 0.8012, 0.5757], ["O", 0.3369, 0.5984, 0.8543], ["O", 0.3023, 0.6478, 0.6325], ["O", 0.6313, 0.8952, 0.753], ["O", 0.506, 0.3859, 0.8708], ["O", 0.5474, 0.761, 0.9471], ["O", 0.0701, 0.0518, 0.8432], ["Hf", 0.1155, 0.6054, 0.6397], ["O", 0.868, 0.3746, 0.9756], ["O", 0.6246, 0.6164, 0.4622], ["O", 0.9438, 0.9477, 0.4784], ["O", 0.7372, 0.0369, 0.5304], ["O", 0.7979, 0.3031, 0.6796], ["O", 0.1212, 0.1283, 0.457], ["Hf", 0.8184, 0.4804, 0.6899], ["O", 0.232, 0.3591, 0.8814], ["O", 0.7911, 0.7161, 0.9321], ["O", 0.5874, 0.7014, 0.8074], ["O", 0.3664, 0.9689, 0.7087], ["O", 0.3729, 0.8866, 0.4459], ["O", 0.1855, 0.8994, 0.9106], ["Hf", 0.8146, 0.904, 0.7358], ["Si", 0.2611, 0.8952, 0.7391], ["Hf", 0.6747, 0.3364, 0.8468], ["O", 0.3439, 0.1058, 0.6106], ["Hf", 0.7303, 0.9221, 0.625], ["O", 0.2025, 0.7374, 0.4752], ["Si", 0.3285, 0.4041, 0.5067], ["Hf", 0.3446, 0.8454, 0.5079]]}, "structure_after_r2scan": {"lattice_angstrom": [[10.9, 0.0, 0.0], [0.0, 10.9, 0.0], [0.0, 0.0, 31.593]], "sites_fractional": [["Ga", 0.0104, 0.0222, 0.4336], ["Ga", 0.2328, 0.2234, 0.4338], ["Ga", 0.9812, 0.4987, 0.4294], ["Ga", 0.2564, 0.7749, 0.4193], ["Ga", 0.4925, 0.9961, 0.426], ["Ga", 0.7543, 0.2641, 0.43], ["Ga", 0.5066, 0.5232, 0.4345], ["Ga", 0.7269, 0.7301, 0.4372], ["P", 0.1294, 0.3801, 0.3927], ["P", 0.3709, 0.1287, 0.3866], ["P", 0.1123, 0.8866, 0.3849], ["P", 0.3749, 0.6265, 0.3869], ["P", 0.6135, 0.3786, 0.3907], ["P", 0.8698, 0.127, 0.3894], ["P", 0.6288, 0.8706, 0.3897], ["P", 0.8689, 0.635, 0.389], ["Ga", 0.0004, 0.2531, 0.3474], ["Ga", 0.2492, 0.0019, 0.3439], ["Ga", 0.9972, 0.7509, 0.3444], ["Ga", 0.2492, 0.4985, 0.3456], ["Ga", 0.4986, 0.2516, 0.3452], ["Ga", 0.7503, 0.9989, 0.3461], ["Ga", 0.5028, 0.7514, 0.3449], ["Ga", 0.7472, 0.4997, 0.3466], ["P", 0.125, 0.125, 0.3019], ["P", 0.375, 0.375, 0.3019], ["P", 0.125, 0.625, 0.3019], ["P", 0.375, 0.875, 0.3019], ["P", 0.625, 0.125, 0.3019], ["P", 0.875, 0.375, 0.3019], ["P", 0.625, 0.625, 0.3019], ["P", 0.875, 0.875, 0.3019], ["Ga", 0.0, 0.0, 0.2588], ["Ga", 0.25, 0.25, 0.2588], ["Ga", 0.0, 0.5, 0.2588], ["Ga", 0.25, 0.75, 0.2588], ["Ga", 0.5, 0.0, 0.2588], ["Ga", 0.75, 0.25, 0.2588], ["Ga", 0.5, 0.5, 0.2588], ["Ga", 0.75, 0.75, 0.2588], ["P", 0.125, 0.375, 0.2156], ["P", 0.375, 0.125, 0.2156], ["P", 0.125, 0.875, 0.2156], ["P", 0.375, 0.625, 0.2156], ["P", 0.625, 0.375, 0.2156], ["P", 0.875, 0.125, 0.2156], ["P", 0.625, 0.875, 0.2156], ["P", 0.875, 0.625, 0.2156], ["Ga", 0.0, 0.25, 0.1725], ["Ga", 0.25, 0.0, 0.1725], ["Ga", 0.0, 0.75, 0.1725], ["Ga", 0.25, 0.5, 0.1725], ["Ga", 0.5, 0.25, 0.1725], ["Ga", 0.75, 0.0, 0.1725], ["Ga", 0.5, 0.75, 0.1725], ["Ga", 0.75, 0.5, 0.1725], ["P", 0.125, 0.125, 0.1294], ["P", 0.375, 0.375, 0.1294], ["P", 0.125, 0.625, 0.1294], ["P", 0.375, 0.875, 0.1294], ["P", 0.625, 0.125, 0.1294], ["P", 0.875, 0.375, 0.1294], ["P", 0.625, 0.625, 0.1294], ["P", 0.875, 0.875, 0.1294], ["Ga", 0.0019, 0.0001, 0.0881], ["Ga", 0.2525, 0.2504, 0.0854], ["Ga", 0.0082, 0.4953, 0.083], ["Ga", 0.2562, 0.7366, 0.0856], ["Ga", 0.5, 0.9992, 0.0881], ["Ga", 0.7552, 0.2472, 0.0866], ["Ga", 0.5023, 0.5011, 0.0846], ["Ga", 0.7514, 0.7443, 0.0867], ["P", 0.1447, 0.3686, 0.0344], ["P", 0.3752, 0.1185, 0.0438], ["P", 0.1226, 0.8653, 0.0485], ["P", 0.3803, 0.6183, 0.0362], ["P", 0.6264, 0.366, 0.0441], ["P", 0.8931, 0.1329, 0.0429], ["P", 0.6191, 0.8704, 0.0456], ["P", 0.8746, 0.6205, 0.0419], ["Ga", 0.0528, 0.2091, 0.9941], ["Ga", 0.2435, 0.9861, 0.0062], ["Ga", 0.9805, 0.7711, 0.0043], ["Ga", 0.3039, 0.456, 0.9869], ["Ga", 0.5068, 0.2367, 0.0014], ["Ga", 0.752, 0.0037, 0.0136], ["Ga", 0.4746, 0.7818, 0.9977], ["Ga", 0.7567, 0.482, 0.0013], ["O", 0.0621, 0.246, 0.9356], ["O", 0.6477, 0.1189, 0.9823], ["Hf", 0.3733, 0.9549, 0.9108], ["O", 0.918, 0.9905, 0.7737], ["Hf", 0.8427, 0.9014, 0.5256], ["Hf", 0.6843, 0.1074, 0.9214], ["O", 0.5581, 0.2116, 0.6771], ["O", 0.0608, 0.7249, 0.9571], ["O", 0.1364, 0.1721, 0.6548], ["O", 0.1866, 0.4747, 0.5099], ["Hf", 0.3615, 0.1694, 0.5489], ["Si", 0.9475, 0.4817, 0.8454], ["O", 0.2183, 0.7886, 0.6993], ["Hf", 0.373, 0.2582, 0.8928], ["Si", 0.4699, 0.1659, 0.7966], ["O", 0.6126, 0.1806, 0.812], ["Hf", 0.3864, 0.8104, 0.6649], ["O", 0.118, 0.0572, 0.9753], ["O", 0.4617, 0.2254, 0.7477], ["Hf", 0.4818, 0.8456, 0.8012], ["O", 0.7112, 0.2816, 0.9032], ["O", 0.9694, 0.5595, 0.487], ["Si", 0.6413, 0.1388, 0.5059], ["O", 0.491, 0.6772, 0.6856], ["Si", 0.0464, 0.046, 0.7906], ["O", 0.8662, 0.3512, 0.8449], ["O", 0.6646, 0.5148, 0.6508], ["O", 0.3302, 0.3639, 0.5553], ["O", 0.5367, 0.183, 0.5387], ["Hf", 0.6256, 0.677, 0.5338], ["Hf", 0.1299, 0.3809, 0.5673], ["O", 0.6828, 0.5725, 0.7239], ["O", 0.0832, 0.5662, 0.5787], ["O", 0.8566, 0.5892, 0.8332], ["O", 0.8076, 0.8651, 0.6751], ["O", 0.6354, 0.4606, 0.805], ["O", 0.8899, 0.9409, 0.5924], ["Si", 0.1859, 0.306, 0.6706], ["Hf", 0.1986, 0.5301, 0.8849], ["O", 0.3655, 0.9046, 0.9741], ["O", 0.7149, 0.0846, 0.7133], ["O", 0.3311, 0.8052, 0.7726], ["Hf", 0.5073, 0.5506, 0.8442], ["O", 0.1538, 0.9709, 0.7629], ["Hf", 0.0744, 0.064, 0.9057], ["O", 0.9636, 0.5406, 0.6678], ["O", 0.5848, 0.0924, 0.4612], ["O", 0.4366, 0.8751, 0.8598], ["O", 0.8824, 0.1237, 0.9141], ["O", 0.9622, 0.353, 0.549], ["O", 0.4563, 0.0248, 0.7819], ["O", 0.9612, 0.8801, 0.9052], ["O", 0.7201, 0.098, 0.6294], ["O", 0.7631, 0.7693, 0.493], ["O", 0.8675, 0.3838, 0.4461], ["Si", 0.0219, 0.8729, 0.5951], ["Si", 0.6432, 0.6649, 0.9346], ["Hf", 0.8411, 0.4158, 0.51], ["O", 0.8544, 0.891, 0.9795], ["O", 0.0655, 0.4654, 0.8138], ["O", 0.4063, 0.8279, 0.6032], ["Si", 0.574, 0.5576, 0.6882], ["O", 0.5509, 0.9223, 0.6654], ["Hf", 0.5314, 0.0252, 0.7176], ["O", 0.001, 0.4718, 0.8932], ["O", 0.3176, 0.0172, 0.5218], ["O", 0.6055, 0.6051, 0.8903], ["O", 0.311, 0.2711, 0.4845], ["O", 0.2668, 0.5452, 0.9408], ["O", 0.3299, 0.2865, 0.6806], ["Hf", 0.9023, 0.3177, 0.9163], ["O", 0.4871, 0.6141, 0.572], ["O", 0.0215, 0.8075, 0.5474], ["Si", 0.8282, 0.8555, 0.929], ["O", 0.5034, 0.8002, 0.5116], ["O", 0.156, 0.1963, 0.5714], ["O", 0.1292, 0.972, 0.6045], ["O", 0.3728, 0.2063, 0.8301], ["O", 0.7273, 0.2586, 0.4909], ["Hf", 0.1022, 0.6521, 0.5192], ["O", 0.6408, 0.5672, 0.9723], ["Si", 0.7092, 0.1765, 0.6717], ["O", 0.8354, 0.7467, 0.7596], ["Si", 0.0832, 0.7858, 0.9116], ["O", 0.0431, 0.1908, 0.7767], ["O", 0.1236, 0.3632, 0.7125], ["O", 0.722, 0.9355, 0.9081], ["Si", 0.4601, 0.3, 0.7024], ["O", 0.7305, 0.5246, 0.5369], ["O", 0.4223, 0.4901, 0.4833], ["Hf", 0.7473, 0.6095, 0.7831], ["O", 0.4037, 0.3197, 0.9622], ["O", 0.1629, 0.4044, 0.6323], ["O", 0.0372, 0.7683, 0.6299], ["O", 0.1045, 0.6902, 0.8751], ["O", 0.2657, 0.1049, 0.9039], ["O", 0.271, 0.7114, 0.5485], ["Si", 0.3701, 0.6901, 0.5868], ["O", 0.8679, 0.4456, 0.7505], ["Hf", 0.0251, 0.3615, 0.7639], ["Si", 0.1872, 0.1062, 0.6114], ["O", 0.5022, 0.0979, 0.9081], ["O", 0.4935, 0.4413, 0.7062], ["O", 0.703, 0.7991, 0.5748], ["O", 0.3351, 0.5814, 0.8469], ["O", 0.2955, 0.6465, 0.6302], ["O", 0.6183, 0.895, 0.7528], ["O", 0.5122, 0.3748, 0.8682], ["O", 0.5452, 0.7732, 0.9454], ["O", 0.0662, 0.0476, 0.842], ["Hf", 0.1084, 0.6084, 0.6388], ["O", 0.857, 0.3825, 0.9703], ["O", 0.6228, 0.6155, 0.4602], ["O", 0.9342, 0.9503, 0.4773], ["O", 0.7266, 0.0382, 0.5285], ["O", 0.7971, 0.2923, 0.6767], ["O", 0.1175, 0.1281, 0.4553], ["Hf", 0.8128, 0.4702, 0.6872], ["O", 0.2322, 0.3528, 0.8817], ["O", 0.7855, 0.7143, 0.9287], ["O", 0.5848, 0.6903, 0.8054], ["O", 0.354, 0.961, 0.7093], ["O", 0.3679, 0.8876, 0.4436], ["O", 0.1859, 0.8956, 0.9105], ["Hf", 0.8007, 0.9056, 0.736], ["Si", 0.2493, 0.882, 0.7383], ["Hf", 0.6757, 0.3224, 0.842], ["O", 0.3354, 0.1053, 0.6084], ["Hf", 0.7182, 0.9151, 0.6253], ["O", 0.1959, 0.7401, 0.4737], ["Si", 0.3223, 0.4083, 0.5054], ["Hf", 0.3387, 0.8487, 0.5058]]}, "definitions": "The barrier for holes is the channel's valence edge less the insulator's, and that for electrons is the insulator's conduction edge less the channel's. By our own rule, the glass's valence edge passes over one filled level for every 20 anions, which in oxides usually puts it 0.2 to 0.7 eV under the highest, and with nitrogen can put it further. Its conduction edge passes over up to as many empty levels that are spread over fewer than ten atoms.", "run_times": ["r²SCAN and HSE06 on the channel's crystal in our DFT code (8 atoms): 15 s on 16 vCPUs (AMD EPYC).", "melt, quench and vibrations of the glass with PET-MAD, 6 runs (105 atoms): 1,187 to 1,259 s each on 4 vCPUs (Intel Xeon).", "r²SCAN relaxation of the glass in our DFT code, 6 runs (105 atoms): 178 to 429 s each on 16 vCPUs (AMD EPYC, Intel Xeon).", "levels of the glass in our DFT code, once with HSE06 and twice with dielectric-dependent PBE0, 6 runs (105 atoms): 356 to 573 s each on 16 vCPUs (AMD EPYC, Intel Xeon).", "melt and quench of the insulator on the channel with PET-MAD, 10 runs (220 atoms): 977 to 1,707 s each on 16 vCPUs (AMD EPYC).", "r²SCAN relaxation of the stack in our DFT code, 10 runs (220 atoms): 236 to 488 s each on 16 vCPUs (Intel Xeon)."]}